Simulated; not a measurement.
{"formula": "Rb2TlVOF5", "space_group": "I4mm", "property": "relaxed structure and formation energy", "method": {"name": "r²SCAN+U (U = 1 eV on V)", "program": "our DFT code", "known_error": "On oxides and halides with a U in our tests, it missed measured formation enthalpies by 0.03 eV per atom and volumes by 1% on average. Its competing phases and elements may have used any of our builds. Put on one zero, their energies agreed within 0.13 meV per atom in nine of ten, but about one magnetic run in fifty ended in another state."}, "notes": ["A learned potential took the relaxation's first steps, and DFT finished it. No distortion of lower symmetry was looked for, except any that an order of spins or orbitals brings, so the crystal may be unstable against one.", "The values with spin–orbit coupling rest on a further run, with no atom moved and the spins started along c. All the others leave it out. In our tests on six compounds, our DFT code and VASP differed by 0.01 eV per atom on average in the coupling's effect on the formation energy.", "The hull is built from a list of measured and predicted phases of these elements, in the same method. Most of those were relaxed by a learned potential and then loosely by DFT, which in a few left the potential's cell as it was.", "The energies of the metals with a U, and of O₂, F₂ and Cl₂, each have a shift that is fitted to measured formation enthalpies.", "In our tests on fluorides of Cr and Co, the method favoured the metal's higher valence by about 0.2 eV per metal atom, which bears on the energy above the hull.", "A label such as F1 counts that element's sites, in the structure's order.", "Our list of phases has no other structure of this formula, so none was compared.", "In our tests on five chlorides and bromides, the gap in r²SCAN with a U was up to 1.5 eV too narrow. We have tested no fluoride, whose gap may be several eV too narrow.", "r²SCAN+U can choose the wrong magnetic order, or give one to a crystal that really has none.", "A U can give moments to a compound with one d electron that really has none, as it does the metal SrVO₃, and VO₂, whose ions really pair."], "caution": "Some of these results are doubtful; see the notes after them.", "structure": {"cell": {"a": 6.404, "c": 8.982}, "sites": [["Rb", "4b", 0, 0.5, 0], ["Tl", "2a", 0, 0, 0.2431], ["V", "2a", 0, 0, 0.7533], ["O", "2a", 0, 0, 0.9364], ["F", "2a", 0, 0, 0.5275], ["F", "8c", 0.2119, 0.2119, 0.726]], "relaxed_in": "r²SCAN+U (U = 1 eV on V)", "before_relaxation": {"source": "a calculated one from the Alexandria database", "space_group": "I4mm", "cell": {"a": 6.531, "c": 9.121}, "sites": [["Rb", "4b", 0, 0.5, 0], ["Tl", "2a", 0, 0, 0.2395], ["V", "2a", 0, 0, 0.7506], ["O", "2a", 0, 0, 0.9358], ["F", "2a", 0, 0, 0.5268], ["F", "8c", 0.2123, 0.2123, 0.7254]]}}, "values": {"formation_energy_eV_per_atom": -2.78, "energy_above_hull_meV_per_atom": 29, "band_gap_eV": 2.38, "gap_is_direct": true, "least_direct_gap_eV": 2.38, "density_g_per_cm3": 4.84, "volume_Å3_per_atom": 18.42, "magnetic_order": "ferromagnetic", "kind_of_order_is_decided_in_this_method": false, "net_moment_μB_per_formula_unit": 1.0, "formation_energy_with_spin_orbit_eV_per_atom": -2.761, "band_gap_with_spin_orbit_eV": 2.35, "dimensions_of_bonding": 3, "is_polar": true, "nearest_neighbours_Å": {"V–O": 1.64, "V–F": 1.94, "Tl–F": 2.55, "Rb–F": 3.06}, "neighbours": {"Rb": "10 F (4 at 3.06, 2 at 3.21 and 4 at 3.36 Å) and 2 O at 3.25 Å [distorted RbF₁₀O₂ cuboctahedron]", "Tl": "5 F (1 at 2.55 and 4 at 2.61 Å) and 1 O at 2.76 Å [TlF₅O octahedron, angles 87 to 93°]", "V": "1 O at 1.64 Å and 5 F (4 at 1.94 and 1 at 2.03 Å) [VOF₅ octahedron, uneven bonds, angles 83 to 97°]", "O": "1 V at 1.64 Å, 1 Tl at 2.76 Å (V–O–Tl 180°) and 4 Rb at 3.25 Å", "F1": "1 V at 2.03 Å, 1 Tl at 2.55 Å (V–F–Tl 180°) and 4 Rb at 3.21 Å", "F2": "1 V at 1.94 Å, 1 Tl at 2.61 Å (V–F–Tl 169°) and 4 Rb (2 at 3.06 and 2 at 3.36 Å)"}, "shortest_distances_of_other_pairs_Å": {"Rb–Tl": 3.88, "Rb–V": 3.89}, "lowest_mixture_of_other_formulas": [{"formula": "Rb2VOF4", "space_group": "Pna2_1", "share_of_atoms": 0.8, "formation_energy_eV_per_atom": -3.038, "structure_is_by_analogy": true}, {"formula": "TlF", "space_group": "Pbcm", "share_of_atoms": 0.2, "formation_energy_eV_per_atom": -1.893, "structure_is_from": "the Materials Project"}], "energy_above_that_mixture_meV_per_atom": 29}, "notes_on_the_results": {"notes": ["The lowest orders that were compared lie within 1 meV per magnetic atom of each other, so in this method the crystal would order only below about 10 K, if at all, unless other pairs of spins couple more strongly.", "Through its 1 O and 5 F, Tl shares corners with 6 V. Through its 1 O and 5 F, V shares corners with 6 Tl. That count leaves out Rb.", "The formation energy is relative to bcc Rb, hcp Tl, V's fitted energy, O₂'s fitted energy and F₂'s fitted energy.", "The magnetic order is undecided, since the lowest states are too close to rank with confidence.", "The gap depends on the order: in r²SCAN+U and on the same k-points, another state, with opposed spins and no net moment, has a gap that is 0.06 eV wider.", "Occupations of the d shells' natural orbitals, out of 1 for each spin, with U = 1 eV on V: V, majority 0.99, 0.36, 0.27 × 2, 0.21 and minority 0.31, 0.21 × 3, 0.08.", "The electrons with a U may settle in several states, and this is the lowest that a search found in this cell.", "The band gap is direct, at a point near k = (0.5, 0.5, 0.4). Both edges of the gap belong to the majority spin. Here k is in the reciprocal axes of the conventional cell."]}, "run_times": {"relaxation_and_ground_state": ["The learned potential PET-OMat, first guess at the structure, which DFT may not use (10 atoms): 6 s on 4 vCPUs (AMD EPYC).", "Our DFT code, r²SCAN+U single point, 12 runs: from 12 s (10 atoms, 75 k-points, light settings) to 58 s (10 atoms, 6×6×6 k-mesh, spin-polarised) on 4 vCPUs (Intel Xeon), summing to 5.7 min.", "Our DFT code, r²SCAN+U single point (20 atoms, 108 k-points, spin-polarised): 34 s on 16 vCPUs (Intel Xeon).", "Our DFT code, r²SCAN+U search for the lowest filling of the orbitals, 2 runs (10 atoms, 16 k-points, spin-polarised, light settings): 11 to 13 s each on 4 vCPUs (Intel Xeon).", "Our DFT code, r²SCAN+U relaxation (10 atoms, 75 k-points, spin-polarised, 6 steps): 47 s on 4 vCPUs (Intel Xeon).", "Our DFT code, r²SCAN+U single point with band energies (10 atoms, 6×6×6 k-mesh, bands at 60 k-points, spin-polarised): 22 s on 16 vCPUs (Intel Xeon).", "Our DFT code, r²SCAN+U single point with band energies, 3 runs (10 atoms, spin-polarised): from 21 s (3×3×3 k-mesh, bands at 15 k-points) to 66 s (6×6×6 k-mesh, bands at 15 k-points) on 4 vCPUs (Intel Xeon), summing to 2.4 min.", "Our DFT code, r²SCAN+U+SOC single point with band energies (10 atoms, 3×3×3 k-mesh, bands at 15 k-points): 42 s on 4 vCPUs (Intel Xeon).", "Together these used 55 vCPU-minutes."]}}